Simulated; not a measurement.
{"formula": "Ti5FeCo6", "space_group": "Immm", "property": "plasma frequency and Fermi velocity", "method": {"name": "r²SCAN", "program": "The DFT code and BoltzTraP2 26.3.1", "known_error": "In our tests on 28 metals, its plasma frequencies missed the measured ones by 13% in the median and were mostly too high, most of all in the magnets Fe and FeSn, at 1.7 and 2.6 times the measured."}, "notes": ["BoltzTraP2 interpolated the bands from 1513 irreducible k-points. The sums over the Fermi surface are at 300 K, without spin–orbit coupling. The plasma frequency is Drude's, unscreened. All electrons are taken to have one mean free path λ, which isn't calculated. Correlations that make electrons heavier are left out.", "These are the figures of the magnetic order that is given, and can change much with that order.", "The remaining notes are on the crystal's structure and ground state.", "r²SCAN puts the magnetic metals Cr, Fe and Co too low in energy beside many of their compounds, so one that has been made can seem unstable, most of all where that element is among its competing phases.", "r²SCAN can give a metal moments that are too large, or that the real one lacks, and can choose the wrong order."], "structure": {"cell": {"a": 4.191, "b": 5.924, "c": 12.58}, "sites": [["Ti", "2a", 0, 0, 0], ["Ti", "4i", 0, 0, 0.336], ["Ti", "4j", 0.5, 0, 0.1674], ["Fe", "2d", 0.5, 0, 0.5], ["Co", "4h", 0, 0.2482, 0.5], ["Co", "8l", 0, 0.2512, 0.1656]], "relaxed_in": "r²SCAN", "starting_structure": "a calculated one from the Alexandria database"}, "values": {"plasma_frequency_eV": 3.14, "rms_fermi_velocity_1e5_m_per_s": 3.17, "resistivity_times_mean_free_path_1e-16_ohm_m2": 17.2, "lowest_plasma_frequency_eV": 2.9, "highest_plasma_frequency_eV": 3.4, "resistivity_times_mean_free_path_along_best_axis_1e-16_ohm_m2": 14.8, "resistivity_times_mean_free_path_along_worst_axis_1e-16_ohm_m2": 19.8, "spin_polarisation_of_current_percent": 18}, "ground_state": {"method": "r²SCAN", "program": "dft", "energy_above_hull_meV_per_atom": 14, "magnetic_order": "ferromagnetic"}, "notes_on_the_results": {"notes": ["The plasma frequency is 3.40 eV along b, 3.10 along a and 2.90 along c, with a root mean square of 3.14.", "The resistivity times λ is 14.8 × 10⁻¹⁶ Ω m² along b, 17.9 along a and 19.8 along c, with a harmonic mean of 17.2.", "The mean plasma frequency is 2.41 eV for the majority spin and 2.01 eV for the minority spin, which add in squares. In these sums the two spins have 0.38 and 0.10 states per eV and atom, with root-mean-square velocities of 2.74 and 4.42 × 10⁵ m/s. With one relaxation time, the current's spin polarisation is 18%, in favour of the majority spin."]}, "run_times": {"this_property": ["r²SCAN single point with band energies, 11 runs (12 atoms, 560 k-points, spin-polarised): from 17 s (bands at 93 k-points) to 64 s (bands at 320 k-points) on 16 vCPUs (AMD EPYC), summing to 8.0 min.", "BoltzTraP2, band interpolation and Boltzmann transport, 4 runs (12 atoms, 16 bands): from 7 s (93 irreducible k-points) to 17 s (1,513 irreducible k-points) on 4 vCPUs (AMD EPYC), summing to 38 s.", "Together these used 2.2 vCPU-hours."]}}